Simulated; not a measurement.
{"formula": "YCuSe2", "space_group": "C2/m", "property": "point defect", "of": {"defect": "Pm on Y's site"}, "method": {"name": "HSE06 supercell at one k-point, with the atoms held where r²SCAN left them after a search in PBEsol, and corrected for its size, with the 4f electrons of Pm held in the core, as many as Pm³⁺ has", "program": "VASP 6.6.1, with our DFT code for the band gap and the permittivities, and pydefect 0.10.1 for the correction", "known_error": "This sort of defect wasn't checked systematically, but donors' levels deeper than 0.1 eV were 0.3 eV from measured ones on average, and anion vacancies' 0.5 eV; any level at which the 4f shell of Pm gains or loses an electron is missing, and so is any charge that needs one."}, "notes": ["Charges from +2 to −2 were calculated, in a supercell of 48 atoms whose images lie 9.6 Å apart. There, at one mean-value k-point, away from Γ, VASP relaxed 15 defect structures with PBEsol, and then, with r²SCAN, the best at each charge that the defect held. A relaxation stops, often at its first step in the second functional, once it is predicted to gain under 4 meV more in the first or 8 meV in the second, and that gain is counted. One that runs out of steps may have up to 50 meV left. The size correction (after Kumagai and Oba) uses a static permittivity of 11.2 to 15.9 by axis.", "VASP then ran HSE06 on one of the defect's structures and on the perfect cell, with the atoms held. Those are the states that were stable in r²SCAN or might become so, and the hybrid hasn't tested any other charge. The valence-band top is the perfect cell's highest level, moved by r²SCAN's step from its k-point to the true top, and the gap of 2.0 eV is HSE06's by our DFT code.", "The 4f electrons of Pm are held in the core, so any band edge, level or trapping that they would bring is left out.", "An electron that might trap itself beside it wasn't sought. Only the nearest neighbours are listed, so longer bonds may be left out.", "The remaining notes are on the crystal's structure and ground state.", "r²SCAN puts Cu's and Ag's filled d levels too high, so such a compound's gap is typically 0.6 to 1.1 eV too narrow, and can close."], "structure": {"cell": {"a": 14.556, "b": 4.07, "c": 7.088, "beta": 117.98}, "sites": [["Y", "4i", 0.2496, 0, 0.255], ["Cu", "4i", 0.0642, 0, 0.4056], ["Se", "4i", 0.1267, 0, 0.7954], ["Se", "4i", 0.3805, 0, 0.7058]], "relaxed_in": "r²SCAN", "starting_structure": "a guess, made by putting other elements into another crystal's structure, and relaxing or resizing it with learned potentials"}, "values": {"host_band_gap_eV": 1.97, "stable_charges": [0], "transition_levels": []}, "ground_state": {"method": "r²SCAN", "program": "our DFT code", "energy_above_hull_meV_per_atom": 3, "magnetic_order": "none"}, "notes_on_the_results": {"notes": ["The defect is neutral at every Fermi level, with no level found in the gap. No positive state was found to be stable in the gap. No negative state was found to be stable in the gap.", "Counting from the valence-band top, the study from r²SCAN's energies, in the same gap, has no level in the gap.", "At a charge of 0, it has 6 Se at 2.91 to 2.95 Å and 3 Cu at 3.34 Å, where Y had 6 Se at 2.85 to 2.89 Å and 3 Cu at 3.34 Å."]}, "run_times": {"this_property": ["Our DFT code, r²SCAN single point (8 atoms, 48 k-points): 8 s on 4 vCPUs (Intel Xeon).", "Our DFT code, HSE06 single point with band energies (8 atoms, 108 k-points, bands at 2 k-points): 66 s on 16 vCPUs (AMD EPYC).", "Our DFT code, r²SCAN single point with band energies (8 atoms, 108 k-points, bands at 4 k-points): 11 s on 4 vCPUs (Intel Xeon).", "Our DFT code, r²SCAN DFPT Γ-point phonons, permittivity and Born charges with their ground state (8 atoms, 135 k-points, further k-points of its own for the field's response): 59 s on 16 vCPUs (AMD EPYC).", "pydefect, finite-size charge corrections, 12 runs: 1 to 2 s each on 4 vCPUs (AMD EPYC), summing to 22 s.", "Its runs, timed or not, include those on the perfect crystal, and the semilocal search for the defect's structures."]}}